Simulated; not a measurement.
{"formula": "AgGaCr4S8", "space_group": "F-43m", "property": "electric field gradients and quadrupole couplings", "method": {"name": "r²SCAN", "program": "dft", "known_error": "In our tests on 74 crystals, none a known magnet or with a U, 83 quadrupole couplings lay typically 10% from the measured ones, but small ones can be far off, and in four salts with nearly degenerate d orbitals Fe's Mössbauer splittings were mostly 1.6 to 3 times too large."}, "notes": ["The gradients are for atoms at rest. Vzz is the tensor's principal value of largest size. A coupling is the size of eQVzz/h, for the isotope's tabulated quadrupole moment Q (Stone, IAEA, INDC(NDS)-0833, 2021). A site's number counts its element's sites in the structure's order.", "The gradients are those of the magnetic state, whose order, uneven filling of the orbitals or slight distortion can give a site a gradient or an asymmetry that the structure's symmetry forbids. Where it makes a site's atoms differ, the largest is given. An NQR line leaves out the hyperfine field of that order, which would split it.", "The remaining notes are on the crystal's structure and ground state.", "r²SCAN can choose the wrong magnetic order, or give one to a crystal that really has none."], "caution": "The crystal's structure or ground state is in some doubt; see the notes after the results.", "structure": {"cell": {"a": 10.099}, "sites": [["Ag", "4a", 0, 0, 0], ["Ga", "4c", 0.25, 0.25, 0.25], ["Cr", "16e", 0.6283, 0.6283, 0.6283], ["S", "16e", 0.3829, 0.3829, 0.3829], ["S", "16e", 0.8608, 0.8608, 0.8608]], "relaxed_in": "r²SCAN", "starting_structure": "a calculated one, made by putting other elements into a structure from the Materials Project or the Crystallography Open Database and relaxing it with the learned potential PET-OMat"}, "values": {"sites": {"Ag": {"Vzz_1e21_V_per_m2": 0.25, "asymmetry": 0.0}, "Ga": {"Vzz_1e21_V_per_m2": 0.23, "asymmetry": 0.0, "isotope": "69Ga", "quadrupole_coupling_size_MHz": 0.943, "highest_NQR_line_MHz": 0.472}, "Cr": {"Vzz_1e21_V_per_m2": -0.62, "asymmetry": 0.27, "isotope": "53Cr", "quadrupole_coupling_size_MHz": 2.24, "highest_NQR_line_MHz": 1.13}, "S1": {"Vzz_1e21_V_per_m2": 8.51, "asymmetry": 0.01, "Vzz_axis": "along ⟨111⟩ (towards a neighbouring Ga)", "isotope": "33S", "quadrupole_coupling_size_MHz": 14.3, "highest_NQR_line_MHz": 7.14}, "S2": {"Vzz_1e21_V_per_m2": 0.41, "asymmetry": 0.13, "Vzz_axis": "along ⟨111⟩ (towards a neighbouring Ag)", "isotope": "33S", "quadrupole_coupling_size_MHz": 0.687, "highest_NQR_line_MHz": 0.344}}}, "ground_state": {"method": "r²SCAN", "program": "dft", "energy_above_hull_meV_per_atom": 0, "magnetic_order": "antiferromagnetic"}, "notes_on_the_results": {"notes": ["By Löwdin's projections, S1's p orbital along the axis of Vzz holds 1.43 electrons, and the two across it 1.65 each on average; S2's p orbital along the axis of Vzz holds 1.59 electrons, and the two across it 1.56 each on average. These counts move charge from anions to cations, so they compare only between sites with like neighbours, and to about 0.03 electron. In our tests such counts followed large changes of a gradient, but not always those of about 10%.", "The remaining notes are on the crystal's structure and ground state.", "In its magnetic order, a distortion strains the crystal by up to 0.2%, which is averaged out in the structure that is given.", "Without a U, the gap in r²SCAN of a compound with moments on an open d shell can be several times too narrow."]}, "run_times": {"this_property": ["r²SCAN single point with electric field gradients (28 atoms, 108 k-points, spin-polarised): 82 s on 16 vCPUs (AMD EPYC).", "r²SCAN single point (28 atoms, 108 k-points, spin-polarised): 77 s on 16 vCPUs (AMD EPYC).", "Together these used 42 vCPU-minutes."]}}